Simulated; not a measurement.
{"formula": "Ba2La2Mg2TiWO12", "space_group": "P-3m1", "property": "relaxed structure and formation energy", "method": {"name": "r²SCAN", "program": "dft", "known_error": "On oxides and halides in our tests, it missed measured formation enthalpies by 0.07 eV per atom and volumes by 1% on average. Its competing phases and elements may have used any of our builds. Put on one zero, their energies agreed within 0.13 meV per atom in nine of ten, but about one magnetic run in fifty ended in another state."}, "notes": ["A learned potential took the relaxation's first steps, and DFT finished it. No distortion of lower symmetry was looked for, except any that an order of spins or orbitals brings, so the crystal may be unstable against one.", "The values with spin–orbit coupling rest on a further run, with no atom moved. All the others leave it out.", "The hull is built from a list of measured and predicted phases of these elements, in the same method. Most of those were relaxed by a learned potential and then loosely by DFT, which in a few left the potential's cell as it was.", "In our tests the cohesive energies of 22 transition metals missed by 0.4 eV per atom on average, and a compound carries its elements' errors in proportion.", "A label such as Ba1 counts that element's sites, in the structure's order.", "The gap in r²SCAN is typically 20 to 30% too narrow, by our tests."], "caution": "Some of these results are doubtful; see the notes after them.", "structure": {"cell": {"a": 5.634, "c": 27.583}, "sites": [["Ba", "2c", 0, 0, 0.372], ["Ba", "2d", "1/3", "2/3", 0.2848], ["Ba", "2d", "1/3", "2/3", 0.5432], ["La", "2c", 0, 0, 0.1226], ["La", "2d", "1/3", "2/3", 0.0403], ["La", "2d", "1/3", "2/3", 0.8022], ["Mg", "2c", 0, 0, 0.2447], ["Mg", "2d", "1/3", "2/3", 0.4142], ["Mg", "2d", "1/3", "2/3", 0.9197], ["Ti", "1a", 0, 0, 0], ["Ti", "2d", "1/3", "2/3", 0.163], ["W", "1b", 0, 0, 0.5], ["W", "2d", "1/3", "2/3", 0.6713], ["O", "6i", 0.1602, 0.8398, 0.4593], ["O", "6i", 0.1636, 0.8364, 0.9603], ["O", "6i", 0.1659, 0.8341, 0.2005], ["O", "6i", 0.1751, 0.8249, 0.7125], ["O", "6i", 0.4935, 0.5065, 0.6307], ["O", "6i", 0.4975, 0.5025, 0.1224]], "relaxed_in": "r²SCAN", "before_relaxation": {"source": "a calculated one from the Materials Project", "space_group": "P-3m1", "cell": {"a": 5.689, "c": 27.862}, "sites": [["Ba", "2c", 0, 0, 0.372], ["Ba", "2d", "1/3", "2/3", 0.2848], ["Ba", "2d", "1/3", "2/3", 0.5432], ["La", "2c", 0, 0, 0.1239], ["La", "2d", "1/3", "2/3", 0.0393], ["La", "2d", "1/3", "2/3", 0.8035], ["Mg", "2c", 0, 0, 0.2448], ["Mg", "2d", "1/3", "2/3", 0.4141], ["Mg", "2d", "1/3", "2/3", 0.9199], ["Ti", "1a", 0, 0, 0], ["Ti", "2d", "1/3", "2/3", 0.1627], ["W", "1b", 0, 0, 0.5], ["W", "2d", "1/3", "2/3", 0.6715], ["O", "6i", 0.1605, 0.8395, 0.4593], ["O", "6i", 0.1643, 0.8357, 0.9607], ["O", "6i", 0.1652, 0.8348, 0.1999], ["O", "6i", 0.1747, 0.8253, 0.7127], ["O", "6i", 0.4938, 0.5062, 0.6307], ["O", "6i", 0.4981, 0.5019, 0.1226]]}}, "values": {"formation_energy_eV_per_atom": -3.243, "energy_above_hull_meV_per_atom": 45, "cohesive_energy_eV_per_atom": 6.35, "band_gap_eV": 2.93, "density_g_per_cm3": 6.73, "volume_Å3_per_atom": 12.64, "magnetic_order": "none", "formation_energy_with_spin_orbit_eV_per_atom": -3.241, "band_gap_with_spin_orbit_eV": 2.9, "dimensions_of_bonding": 3, "is_polar": false, "nearest_neighbours_Å": {"W–O": 1.92, "Ti–O": 1.93, "Mg–O": 2.0, "La–O": 2.66, "Ba–O": 2.82}, "neighbours": {"Ba1, Ba2 and Ba3": "12 O at 2.82 to 2.89 Å [BaO₁₂ cuboctahedron]", "La1, La2 and La3": "12 O at 2.66 to 2.91 Å [LaO₁₂ cuboctahedron]", "Mg1": "6 O (3 at 2.03 and 3 at 2.08 Å) [MgO₆ octahedron]", "Mg2": "6 O (3 at 2.09 and 3 at 2.10 Å) [MgO₆ octahedron]", "Mg3": "6 O (3 at 2.00 and 3 at 2.02 Å) [MgO₆ octahedron]", "Ti1 and Ti2": "6 O at 1.93 to 1.95 Å [TiO₆ octahedron, angles 88 to 94°]", "W1 and W2": "6 O at 1.92 Å [WO₆ octahedron]", "O1 and O5": "1 W at 1.92 Å, 1 Mg at 2.09 to 2.10 Å and 4 Ba at 2.82 to 2.88 Å", "O2 and O6": "1 Ti at 1.94 to 1.95 Å, 1 Mg at 2.00 to 2.02 Å and 4 La at 2.66 to 2.82 Å", "O3": "1 Ti at 1.93 Å, 1 Mg at 2.03 Å, 3 La (1 at 2.69 and 2 at 2.82 Å) and 1 Ba at 2.84 Å", "O4": "1 W at 1.92 Å, 1 Mg at 2.08 Å, 3 Ba (2 at 2.82 and 1 at 2.89 Å) and 1 La at 2.91 Å"}, "shortest_distances_of_other_pairs_Å": {"La–Mg": 3.24, "Ba–Ti": 3.36, "La–Ti": 3.38, "Ba–Mg": 3.44, "Ba–W": 3.46, "La–W": 3.61, "La–La": 3.86, "Mg–Ti": 3.94, "Mg–W": 3.99}, "lowest_mixture_of_other_formulas": [{"formula": "Ba2MgWO6", "space_group": "Fm-3m", "share_of_atoms": 0.5, "formation_energy_eV_per_atom": -3.009, "structure_is_from": "the Materials Project"}, {"formula": "La2MgTiO6", "space_group": "P2_1/c", "share_of_atoms": 0.5, "formation_energy_eV_per_atom": -3.567, "structure_is_from": "the Materials Project"}], "energy_above_that_mixture_meV_per_atom": 45}, "notes_on_the_results": {"notes": ["Through its 12 O, Ba1 shares faces with 6 Ba, 4 Mg and 4 W, and corners with 9 Ba and 3 La. Through its 12 O, Ba2 shares faces with 3 Ba, 3 La, 4 Mg, 1 Ti and 3 W, and corners with 9 Ba and 3 La. Through its 12 O, Ba3 shares faces with 6 Ba, 4 Mg and 4 W, and corners with 12 Ba. Through its 12 O, La1 shares faces with 6 La, 4 Mg and 4 Ti, and corners with 3 Ba and 9 La. Through its 12 O, La2 shares faces with 6 La, 4 Mg and 4 Ti, and corners with 12 La. Through its 12 O, La3 shares faces with 3 Ba, 3 La, 4 Mg, 3 Ti and 1 W, and corners with 3 Ba and 9 La. Through its 6 O, Mg1 shares faces with 4 Ba and 4 La, and corners with 3 Ti and 3 W. Through its 6 O, Mg2 shares faces with 8 Ba, and corners with 6 W. Through its 6 O, Mg3 shares faces with 8 La, and corners with 6 Ti. Through its 6 O, Ti1 shares faces with 8 La, and corners with 6 Mg. Through its 6 O, Ti2 shares faces with 1 Ba and 7 La, and corners with 6 Mg. Through its 6 O, W1 shares faces with 8 Ba, and corners with 6 Mg. Through its 6 O, W2 shares faces with 7 Ba and 1 La, and corners with 6 Mg.", "The formation energy is relative to bcc Ba, double hcp La, hcp Mg, ω-Ti (lower in r²SCAN than its usual form), bcc W and O₂ molecules.", "Another structure of this formula, one from the Materials Project in space group C2/m, lies 25 meV per atom below the crystal. That structure has a formation energy of −3.268 eV per atom and 12.8 Å³ per atom, and is listed with 60 atoms in its primitive cell. On its own mesh of k-points, that structure's gap is 2.8 eV in r²SCAN.", "No moments survive from a start with parallel spins.", "Whether the band gap is direct is left open, since the calculated cell is nearly 3 copies of a smaller one, whose bands it folds together."]}, "run_times": {"relaxation_and_ground_state": ["The learned potential PET-MAD, first guess at the structure, which DFT may not use (60 atoms): 22 s on 4 vCPUs (AMD EPYC).", "r²SCAN single point, 2 runs (60 atoms): 7 s (16 k-points, spin-polarised) and 23 s (98 k-points) on 16 vCPUs.", "r²SCAN single point (60 atoms, 16 k-points): 44 s on 4 vCPUs (Intel Xeon).", "r²SCAN relaxation (60 atoms, 16 k-points, 6 steps): 17 s on 16 vCPUs (Intel Xeon).", "r²SCAN single point with band energies, 2 runs (60 atoms, 16 k-points): 23 s (bands at 28 k-points) and 56 s (bands at 34 k-points) on 16 vCPUs (Intel Xeon).", "r²SCAN+SOC single point with band energies (60 atoms, 16 k-points, bands at 10 k-points): 65 s on 16 vCPUs (Intel Xeon).", "Together these used 55 vCPU-minutes."]}}